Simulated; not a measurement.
{"formula": "ErBO3", "space_group": "C2/c", "property": "large polarons", "method": {"name": "r²SCAN, by Fröhlich's model and Feynman's solution of it, from the band masses, the Born charges and the vibrations at Γ", "program": "our DFT code", "known_error": "In our tests on six simple semiconductors and halides, the electrons' coupling lay within 20% of the value that follows from measurements in five (listed by Devreese, arXiv:cond-mat/0004497) and was half of it in CuCl (whose measured phonon we took from memory), and holes, edges of d or f bands and compounds of Pb, Bi or Po weren't tested; none of those tests used our PAW files with 4f in the core."}, "notes": ["With 4f held in the core, the band edges are those of the other electrons, and the real crystal may have a 4f level between them.", "Masses are in electron masses, at the polar phonons' energy from each band edge, and α is the Fröhlich coupling. The model leaves out short-range forces, which can trap a carrier whatever its α.", "Here k is in the reciprocal vectors of the cell that is given.", "The remaining notes are on the crystal's structure and ground state.", "Er is calculated as trivalent, with its 4f electrons held in the core, so their moment and levels are left out. Its PAW file is pslibrary's, regenerated with an added f projector that was set by agreement with VASP.", "The gap in r²SCAN is usually too narrow, but the 4f levels that are left out, above all Pr's and Tb's, can really lie inside a wide gap, and make the real one narrower still."], "structure": {"cell": {"a": 11.207, "b": 6.481, "c": 9.479, "beta": 112.79}, "sites": [["Er", "4c", 0.25, 0.25, 0], ["Er", "8f", 0.0855, 0.2442, 0.4994], ["B", "4e", 0, 0.8254, 0.25], ["B", "8f", 0.1205, 0.4617, 0.2467], ["O", "4e", 0, 0.3638, 0.25], ["O", "8f", 0.0487, 0.0651, 0.8929], ["O", "8f", 0.1091, 0.3078, 0.7481], ["O", "8f", 0.1256, 0.4078, 0.1011], ["O", "8f", 0.2235, 0.4066, 0.3892]], "relaxed_in": "r²SCAN", "starting_structure": "a measured one from the Crystallography Open Database"}, "values": {"electron_frohlich_coupling": null, "electron_polaron_binding_meV": null, "electron_polaron_mass_m_e": null, "hole_frohlich_coupling": 6.5, "hole_polaron_binding_meV": null, "hole_polaron_mass_m_e": null, "mean_longitudinal_polar_phonon_meV": 71}, "ground_state": {"method": "r²SCAN", "program": "our DFT code", "energy_above_hull_meV_per_atom": 0, "magnetic_order_without_4f_moments": "none"}, "notes_on_the_results": {"notes": ["ε∞ is 3.33 and ε₀ is 11.7, and 1/ε∞ − 1/ε₀, as a mean over directions, is 0.214. The longitudinal polar modes that screen most lie between 37 and 144 meV. One mean stands for them only roughly.", "Electrons, at the zone-boundary point k = (1, 0, 0): the conductivity mass is 1.5, and α uses ⟨√m⟩² = 1.5. Summed over the polar modes, α is 3.86, and with a mean phonon of 71 meV the length √(ħ/2mω) is 5.9 Å. The polaron is bound by 289 meV, and its mass is 4.0. So heavy a carrier, with so short a length, may really be a small polaron, which this model doesn't describe. None of these numbers for the electrons counts as a value, since in r²SCAN another valley at the zone-boundary point k = (0.5, 0.5, −0.5), or a flat stretch of the band, lies within 0.05 eV of their edge, and the model leaves that out.", "Holes, at a point near k = (0.38, 0, 0.16): the conductivity mass is 3.7, and α uses ⟨√m⟩² = 4.2. Summed over the polar modes, α is 6.50, and with a mean phonon of 70 meV the length √(ħ/2mω) is 3.6 Å. The polaron is bound by 517 meV, and its mass is 59. With the band's anisotropy, the coupling adds to the polaron's mass, to first order, as α = 8.67 would in a round band. By direction and band, the masses run from about 1.3 to 13 or more, so one mass stands for them only roughly. The polaron's binding and mass count as no value, since so strongly coupled a carrier may well trap itself and hop, which a large polaron's model doesn't describe. Many carriers would lie further from the edge than the band was followed, so the conductivity mass and the polaron's mass are rough. At the zone-boundary point k = (1, 0, 0) the valence bands are within 0.03 eV of this edge, which a parabola with that conductivity mass wouldn't be, so the holes' values are rough.", "Each band within 0.12 eV of an edge is calculated out to 0.4 Å⁻¹ from it, and interpolated smoothly between the calculated directions. The conductivity mass is from the carriers' mean squared speed in those bands, by Boltzmann's weights. Their kT is set to two fifths of the phonons' energy, so that a parabolic band's current would be carried at that energy.", "For the coupling and the range of masses, a band is taken as a parabola in each direction, which understates α and the polaron's mass where it flattens further out. Where it doesn't reach the phonons' energy, the parabola is fitted where it comes nearest to that, and is rough. In the coupling, a split-off band counts by its Boltzmann factor at 300 K, or is left out if it's over 0.04 eV away and flat in some direction. A polaron's mass is the conductivity mass times the factor that Feynman's whole solution gives for the ellipsoid that best fits its band."]}, "run_times": {"this_property": ["Our DFT code, r²SCAN DFPT Γ-point phonons, permittivity and Born charges with their ground state (30 atoms, 30 k-points): 9.9 min on 16 vCPUs (AMD EPYC).", "Our DFT code, r²SCAN single point with band energies, 3 runs (30 atoms, 30 k-points): from 7 s (bands at 12 k-points) to 25 s (bands at 196 k-points) on 16 vCPUs, summing to 48 s.", "Our DFT code, r²SCAN single point with band energies, 2 runs (30 atoms, 30 k-points, bands at 7 k-points): 15 to 16 s each on 4 vCPUs (AMD EPYC).", "Together these used 2.9 vCPU-hours."]}}